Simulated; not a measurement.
{"formula": "K2OsCOBr5", "space_group": "Pnma", "property": "effective masses", "method": {"name": "r²SCAN+rVV10 without spin–orbit coupling or phonons, as the bare bands' conductivity masses, averaged over each edge's carriers at 300 K", "program": "The DFT code and BoltzTraP2 26.3.1"}, "notes": ["A carrier's mass is the harmonic mean over directions.", "The distance to the next band is the least at one k-point, among the states within 0.1 eV of the edge.", "Spin–orbit coupling on its heavy atoms can change the masses markedly.", "The moments are held in their order, which a real crystal may have lost at 300 K. Another order, even of nearly the same energy, can halve or double a heavy mass.", "Values are capped at 50 mₑ. A heavier mass is only rough, and the interpolation's noise can make it far too light.", "Coordinates of k are in the reciprocal axes of the conventional cell.", "The remaining notes are on the crystal's structure and ground state.", "A measured crystal that otherwise matches it is reported with a distortion to a lower symmetry, which the calculated one lacks.", "Without a U, the gap in r²SCAN+rVV10 of a compound with moments on an open d shell can be several times too narrow.", "With spin–orbit coupling a gap in r²SCAN+rVV10 is usually too narrow, so it needn't be nearer the real one than the gap without.", "The magnetic orders were compared without spin–orbit coupling, which is strong on Os, and can change which is lowest.", "r²SCAN+rVV10 can choose the wrong magnetic order, or give one to a crystal that really has none."], "caution": "Some of these results are doubtful; see the notes after them.", "values": {"electron_mass_mₑ": 33, "electron_masses_by_direction_mₑ": {"along b": 13, "along c": "over 50", "along a": "over 50"}, "electron_density_of_states_mass_mₑ": 18, "effective_density_of_conduction_states_at_300_K_per_cm3": 1.9e+21, "conduction_bottom_at": "zone-boundary point k = (0.5, 0.5, 0.5)", "distance_to_the_next_conduction_band_of_its_spin_eV": 0.0, "hole_mass_mₑ": 3.3, "hole_masses_by_direction_mₑ": {"along c": 1.4, "along a": 6.8, "along b": 18}, "hole_density_of_states_mass_mₑ": 6.2, "effective_density_of_valence_states_at_300_K_per_cm3": 3.9e+20, "valence_top_at": "zone-boundary point k = (0, 0.5, 0.5)", "distance_to_the_next_valence_band_of_its_spin_eV": 0.0}, "structure": {"cell": {"a": 13.989, "b": 10.606, "c": 7.234}, "sites": [["K", "8d", 0.1423, 0.001, 0.1715], ["Os", "4c", 0.1135, 0.25, 0.6854], ["C", "4c", 0.0185, 0.25, 0.513], ["O", "4c", 0.4637, 0.25, 0.1063], ["Br", "4c", 0.0041, 0.25, 0.9623], ["Br", "4c", 0.2322, 0.25, 0.4251], ["Br", "4c", 0.2586, 0.25, 0.9112], ["Br", "8d", 0.1141, 0.014, 0.6941]], "relaxed_in": "r²SCAN+rVV10", "starting_structure": "a measured one from the Crystallography Open Database"}, "ground_state": {"method": "r²SCAN+rVV10", "program": "dft", "energy_above_hull_meV_per_atom": 0, "magnetic_order": "antiferromagnetic"}, "notes_on_the_results": {"notes": ["The conduction band comes within 0.02 eV of its bottom at the zone-boundary point k = (0, 0.5, 0.5) too.", "Electrons, whose edge lies at the zone-boundary point k = (0.5, 0.5, 0.5): 12.9 mₑ along b, 83 along c and over 4100 along a, with a harmonic mean of 33.5. Their band comes within 0.02 eV of that edge at the zone-boundary point k = (0, 0.5, 0.5), where the gap counts as direct. Their density-of-states mass, with all bands and valleys, is 17.8 mₑ. Two bands of one spin meet at the edge, to within 5 meV.", "Two bands of one spin meet at the valence top, to within 5 meV.", "The gap of these bands, 0.98 eV, is well under HSE06's, 1.98, so their edges may be other states than the real ones, or have other shapes.", "The remaining notes are on the crystal's structure and ground state.", "The crystal's relaxation began in space group Pna2_1 with 40 atoms in the primitive cell, and ended within 0.03 Å of the higher symmetry of space group Pnma.", "The ground state's band edges weren't searched for again with spin–orbit coupling, so its gap with that may be too wide."], "on_the_method": {"known_error": "We have no test on magnets or on bands as narrow as its electrons' and holes', whose masses depend strongly on the functional, and whose real carriers often hop as small polarons."}}, "run_times": {"this_property": ["r²SCAN+rVV10 single point with band energies, 8 runs (40 atoms, 54 k-points, spin-polarised): from 94 s (bands at 1 k-point) to 11 min (bands at 160 k-points) on 16 vCPUs (AMD EPYC), summing to 56 min.", "BoltzTraP2, band interpolation and Boltzmann transport (40 atoms, 20 bands, 384 irreducible k-points): 4 s on 4 vCPUs (AMD EPYC).", "Together these used 15 vCPU-hours."]}}